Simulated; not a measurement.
{"formula": "Mn8Co", "space_group": "I4/mmm", "property": "relaxed structure and formation energy", "method": {"name": "r²SCAN", "program": "dft", "known_error": "On magnetic metals in our tests, it missed measured formation enthalpies by 0.08 eV per atom and volumes by 2% on average. Its competing phases and elements may have used one too. Put on one zero, their energies agreed within 0.13 meV per atom in nine of ten, but about one magnetic run in fifty ended in another state."}, "notes": ["A learned potential took the relaxation's first steps, and DFT finished it. No distortion of lower symmetry was looked for, except any that an order of spins or orbitals brings, so the crystal may be unstable against one.", "The hull is built from a list of measured and predicted phases of these elements, in the same method. Most of those were relaxed by a learned potential and then loosely by DFT, which in a few left the potential's cell as it was.", "In our tests the cohesive energies of 22 transition metals missed by 0.4 eV per atom on average, and a compound carries its elements' errors in proportion.", "The states at the Fermi level are averaged over about 0.1 eV.", "A label such as Mn1 counts that element's sites, in the structure's order.", "The formation energy is relative to antiferromagnetic δ-Mn (lower in r²SCAN than its usual form) and ferromagnetic fcc Co (lower in r²SCAN than its usual form).", "Our list of phases has no other structure of this formula, so none was compared.", "r²SCAN puts the magnetic metals Cr, Fe and Co too low in energy beside many of their compounds, so one that has been made can seem unstable, most of all where that element is among its competing phases. In our tests, the formation energies of CoSb, Co₂P, Zr₂Co, HfCo₂, FeGe, FeSi and Cr₃Si lay about 0.1 to 0.2 eV per atom above measured ones, but those of Pt's alloys with Cr or Fe (CrPt₃, FePt, FePt₃ and Fe₃Pt) lay about as far below.", "r²SCAN can give a metal moments that are too large, or that the real one lacks, and can choose the wrong order.", "r²SCAN's large moments on Mn made several metals' volumes over 5% too large in our tests."], "caution": "Some of these results are doubtful; see the notes after them.", "values": {"formation_energy_eV_per_atom": -0.041, "energy_above_hull_meV_per_atom": 34, "cohesive_energy_eV_per_atom": 3.44, "band_gap_eV": 0.0, "states_at_fermi_level_per_eV_per_atom": 0.73, "unenhanced_sommerfeld_coefficient_mJ_per_K2_per_mol_of_atoms": 1.72, "density_g_per_cm3": 6.54, "volume_Å3_per_atom": 14.06, "magnetic_order": "antiferromagnetic", "kind_of_order_is_decided_in_this_method": true, "net_moment_μB_per_formula_unit": 0.0, "dimensions_of_bonding": 3, "is_polar": false, "nearest_neighbours_Å": {"Mn–Co": 2.57, "Mn–Mn": 2.61}, "neighbours": {"Mn1": "2 Co at 2.57 Å and 12 Mn at 2.61 to 3.10 Å", "Mn2": "13 Mn (8 at 2.61 to 2.67 and 5 at 3.07 to 3.10 Å) and 1 Co at 2.98 Å", "Co": "12 Mn (8 at 2.57 and 4 at 2.98 Å)"}, "shortest_distances_of_other_pairs_Å": {"Co–Co": 3.1}, "lowest_mixture_of_other_formulas": [{"formula": "Mn", "share_of_atoms": 0.667}, {"formula": "Mn2Co", "space_group": "I4/mmm", "share_of_atoms": 0.333, "formation_energy_eV_per_atom": -0.227, "structure_is_from": "our own calculations"}], "energy_above_that_mixture_meV_per_atom": 34}, "structure": {"cell": {"a": 9.041, "c": 3.096}, "sites": [["Mn", "8h", 0.3395, 0.3395, 0], ["Mn", "8i", 0.3294, 0, 0], ["Co", "2a", 0, 0, 0]], "relaxed_in": "r²SCAN", "before_relaxation": {"source": "a calculated one from the Alexandria database", "space_group": "I4/mmm", "cell": {"a": 7.621, "c": 3.538}, "sites": [["Mn", "8h", 0.3356, 0.3356, 0], ["Mn", "8i", 0.3227, 0, 0], ["Co", "2a", 0, 0, 0]]}}, "notes_on_the_results": {"notes": ["The crystal's relaxation moved far from the starting structure."]}, "run_times": {"relaxation_and_ground_state": ["The learned potential PET-OMat, first guess at the structure, which DFT may not use (9 atoms): 7 s on 4 vCPUs (Intel Xeon).", "r²SCAN single point, 10 runs (spin-polarised): from 32 s to 6.7 min (both of those: 9 atoms, 375 k-points, light settings) on 4 vCPUs, summing to 32 min.", "r²SCAN single point, 15 runs (spin-polarised, light settings): from 27 s (18 atoms, 192 k-points) to 3.5 min (9 atoms, 375 k-points) on 16 vCPUs, summing to 31 min.", "r²SCAN single point, 4 runs (9 atoms, 375 k-points, spin-polarised, light settings): 22 to 40 s each on one H100 GPU, summing to 2.0 min.", "r²SCAN relaxation, 6 runs (spin-polarised): from 15 s (9 atoms, 320 k-points, 4 steps) to 2.3 min (9 atoms, 320 k-points, 9 steps) on 4 vCPUs, summing to 4.9 min.", "r²SCAN relaxation, 3 runs (spin-polarised): from 18 s (9 atoms, 320 k-points, 8 steps) to 32 s (18 atoms, 540 k-points, 6 steps) on 16 vCPUs (AMD EPYC), summing to 74 s.", "r²SCAN single point, 30 runs (spin-polarised): from 9 s to 1.8 min (both of those: 9 atoms, 375 k-points, light settings) on 4 vCPUs, summing to 21 min.", "r²SCAN single point, 15 runs (spin-polarised): from 6 s (18 atoms, 192 k-points, light settings) to 29 s (9 atoms, 375 k-points, light settings) on 16 vCPUs, summing to 3.6 min.", "r²SCAN single point, 2 runs (18 atoms, spin-polarised): 3 s (162 k-points, light settings) and 3 s (540 k-points) on one H100 GPU.", "r²SCAN single point, with its SCF unconverged, 9 runs (spin-polarised, light settings): from 1.9 min (18 atoms, 162 k-points) to 12 min (9 atoms, 375 k-points) on 4 vCPUs, summing to 60 min.", "r²SCAN single point with band energies (18 atoms, 540 k-points, bands at 109 k-points, spin-polarised): 32 s on 16 vCPUs (AMD EPYC).", "Together these used 17 vCPU-hours and 2.1 min of an H100."]}}